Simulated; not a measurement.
{"formula": "LaGdN2", "space_group": "R-3m", "property": "magnetocrystalline anisotropy and orbital moments", "method": {"name": "r²SCAN with spin–orbit coupling, in the projected form, by second variation, and then self-consistently", "program": "dft", "known_error": "On insulators of Gd and Eu in our tests, the results that passed our checks missed the measured anisotropy by up to 0.4 meV for each such atom. r²SCAN has no unique form for spins that can tilt. On 60 random magnets with small cells, in the DFT code but with older PAW data and coarser k-meshes, the spin–orbit part in its multicollinear form, which we trust less, differed from the projected form's by a median of 21%, and had the other sign for 6."}, "notes": ["These values belong to the calculated collinear order, which may well not be the real one, and another order would have others.", "A half-filled f shell has next to no orbital moment, so its own anisotropy is small. In our tests on gadolinium and on compounds of it and of europium, the results that passed our checks missed the measured anisotropy by up to 0.4 meV for each such atom in insulators, in r²SCAN, and by up to 1.8 in metals, in PBEsol.", "The anisotropy is for 0 K, and includes the dipolar energy. We haven't tested the orbital moments against measurements.", "The remaining notes are on the crystal's structure and ground state.", "r²SCAN can choose the wrong magnetic order, or give one to a crystal that really has none."], "caution": "The crystal's structure or ground state is in some doubt; see the notes after the results.", "values": {"anisotropy_constant_MJ_per_m3": -1.16, "anisotropy_energy_meV_per_magnetic_atom": -0.49, "easy_plane_at_right_angles_to": "c", "direction_is_clear_of_the_known_error": true, "orbital_moments_μB": {"spins along c": {"Gd": 0.011}, "spins along a": {"Gd": 0.01}}}, "structure": {"cell": {"a": 3.629, "c": 17.873}, "sites": [["La", "3a", 0, 0, 0], ["Gd", "3b", 0, 0, 0.5], ["N", "6c", 0, 0, 0.2459]], "relaxed_in": "r²SCAN", "starting_structure": "a calculated one from the Materials Project"}, "ground_state": {"method": "r²SCAN", "program": "dft", "energy_above_hull_meV_per_atom": 35, "magnetic_order": "antiferromagnetic", "kind_of_order_is_decided_in_this_method": false}, "notes_on_the_results": {"notes": ["In the calculated order, spins are parallel out to 6.28 Å, and opposed in all of the Gd–Gd pairs at 6.32 Å and in none at 7.26 Å. The real crystal's pattern can be another.", "Spin–orbit coupling is added to the collinear state by second variation, and then self-consistently. In r²SCAN the spin moments within atomic spheres are Gd ±6.93, N ±0.07 μB. Without spin–orbit coupling, and on a rough k-mesh, the gap is about 0.5 eV. With the coupling, the narrowest in the self-consistent runs is 0.38 eV.", "The spins lie in the plane at right angles to c. Along c they cost 0.49 meV per magnetic atom more, so K = −1.16 MJ/m³.", "In meV per magnetic atom, the energy along a less that along c is made of −0.03 from spin–orbit coupling in second variation, +0.00 from making it self-consistent and −0.46 from the dipolar fields between the atoms (without a sample's shape). Half the change in each element's spin–orbit energy is La +0.01, Gd −0.05, N +0.00. That splits what two elements cause together equally between them, and would add up to the first part if second order were exact.", "Orbital moments are means over a site's atoms, projected on orthogonalised (Löwdin) atomic orbitals, in second variation, and positive where parallel to the atom's spin.", "The dipolar part is summed over the spin density of the run without spin–orbit coupling. It leaves out each atom's field on itself, taking an atom to be all the points that lie nearest to it.", "In its projected form, r²SCAN sees the spin density only along the direction that is being tested, so a tilt of the spins away from that direction has no exchange field.", "The finest k-mesh has 1,024 points, with a smearing of 0.05 eV. The directions are compared by their free energies at that smearing. The PAW data and the cutoff, of 561 eV, are the defaults of the DFT code.", "The remaining notes are on the crystal's structure and ground state.", "Learned potentials relaxed some other structures of this formula and put them higher, and DFT didn't calculate them, so one may still be lower.", "The magnetic order is undecided, since the lowest states are too close to rank with confidence.", "In r²SCAN, a gap as narrow as this crystal's is often half the real one, or less."]}, "run_times": {"this_property": ["r²SCAN single point (8 atoms, 128 k-points, spin-polarised): 8 s on 8 vCPUs (Intel Xeon).", "NumPy and SciPy, dipolar sum over the spin density: 2 s on 8 vCPUs (Intel Xeon).", "r²SCAN single point with force-theorem magnetic anisotropy, continued from the converged state, 2 runs (8 atoms, 128 k-points, spin-polarised): 20 s and 52 s (1,024-point k-mesh for the non-self-consistent bands) on 8 vCPUs (Intel Xeon).", "r²SCAN+SOC single point, 2 runs (8 atoms, 1,024 k-points, non-collinear): 73 s to 2.8 min each on 8 vCPUs (Intel Xeon).", "Together these used 43 vCPU-minutes."]}}